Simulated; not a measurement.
{"formula": "AmP3O9", "space_group": "C222_1", "property": "orbital make-up of the electronic states", "method": {"name": "r²SCAN, with Löwdin's projections of the states", "program": "our DFT code", "known_error": "In our tests on 61 crystals, our DFT code and VASP agreed within 0.05 eV on a centre and 1 point on a share nine times in ten, but another choice of orbitals often changes a share by 10 to 60% of itself, and typically moves a centre by 0.1 eV, or by 0.3 for an early metal's d and 0.7 for a metal's p."}, "notes": ["Our DFT code projects the states on free atoms' orbitals, made orthogonal by Löwdin's method, and our own script averages over energy, so counts and shares are approximate.", "A shell's centre is the mean energy of the middle 80% of its filled states, over all its element's atoms, and its marks are the means around their 10% and 90% points. Its count includes its share of the bonds, so a formally empty shell has one too.", "Energies are from the valence-band top, and states are counted down to −12 eV. A shell may have gaps between its marks, so its centre is a mean and needn't be a level. Weight in a distant band can pull a mark far out, and the centre too.", "In reality the 5f states of Am are much changed by spin–orbit coupling and by correlation, which are left out, so their figures are only a rough guide.", "The shares of the highest filled and the lowest empty state are means over any states that are degenerate with them. Those within 0.3 eV can differ, since a flatter band nearby can outweigh that state.", "The rest of the states lies in shells that aren't named, such as most elements' outer s, or in no orbital, as between the atoms. Most metals' empty p shells aren't projected on, so their neighbours' counts and shares take in part of that weight.", "The d shell of Am is wide enough to take in part of the neighbours' states, so its weight in the filled states can be too high.", "The remaining notes are on the crystal's structure and ground state.", "Nearly all the compounds of Am from which the hull is built are copies of like elements' compounds, so a missing competing phase is likelier than usual.", "A partly filled 5f shell has several states in r²SCAN, and a calculation can end in one that is up to 0.1 eV per atom above the lowest, with another gap and another ranking of the magnetic orders. In our tests against measurement, r²SCAN bound trivalent americium too weakly, by about 0.8 eV for each Am atom, and tetravalent by 0.4. So it can make americium divalent where it really isn't.", "The ground state's moments on americium are the spins alone, without the orbital moments that spin–orbit coupling brings. In trivalent americium, the usual kind, the orbital moment cancels the spin, so americium may really have no moment.", "r²SCAN puts the filled 5f levels of americium too high and the empty ones too low, so the real gap may be much wider than r²SCAN's, as it was by 1.5 to 2 eV in our tests of three dioxides.", "With spin–orbit coupling a gap in r²SCAN is usually too narrow, so it needn't be nearer the real one than the gap without.", "r²SCAN can choose the wrong magnetic order, or give one to a crystal that really has none."], "caution": "Some of these results are doubtful; see the notes after them.", "structure": {"cell": {"a": 8.554, "b": 11.169, "c": 7.33}, "sites": [["Am", "4a", 0.1253, 0, 0], ["P", "4a", 0.7458, 0, 0], ["P", "8c", 0.0117, 0.3242, 0.5471], ["O", "4b", 0, 0.6247, 0.25], ["O", "8c", 0.0179, 0.1938, 0.959], ["O", "8c", 0.1345, 0.3909, 0.0451], ["O", "8c", 0.1578, 0.3712, 0.4648], ["O", "8c", 0.1577, 0.0211, 0.3318]], "relaxed_in": "r²SCAN", "starting_structure": "a guess, made by putting other elements into another crystal's structure, with its cell estimated from like compounds, by learned potentials and a fit to DFT's volumes"}, "values": {"filled_shells": {"Am 6d": {"electrons_per_atom": 1.1, "centre_eV": -5.42, "lower_mark_eV": -7.8, "upper_mark_eV": -3.1}, "Am 5f": {"electrons_per_atom": 6.1, "centre_eV": -0.45, "lower_mark_eV": -2.1, "upper_mark_eV": -0.1}, "P 3p": {"electrons_per_atom": 1.0, "centre_eV": -7.13, "lower_mark_eV": -10.9, "upper_mark_eV": -3.7}, "O 2p": {"electrons_per_atom": 4.8, "centre_eV": -4.65, "lower_mark_eV": -8.0, "upper_mark_eV": -2.5}}, "shares_within_0.3_eV_of_the_valence_band_top_percent": {"Am 5f": 94, "O 2p": 4, "the rest": 1}, "shares_within_0.3_eV_of_the_conduction_band_bottom_percent": {"Am 5f": 93, "O 2p": 4, "Am 6d": 1, "the rest": 2}, "shares_of_the_highest_filled_state_percent": {"Am 5f": 92, "O 2p": 6, "the rest": 2}, "shares_of_the_lowest_empty_state_percent": {"Am 5f": 94, "O 2p": 3, "the rest": 3}}, "ground_state": {"method": "r²SCAN", "program": "our DFT code", "energy_above_hull_meV_per_atom": 0, "magnetic_order": "antiferromagnetic", "kind_of_order_is_decided_in_this_method": false}, "notes_on_the_results": {"notes": ["What a shell has below the lowest energy that is counted, as in the 2s bands of N, O and F, is left out, so its count can be short. That limit may run through a band here, so the marks and centres of P 3p may depend on it.", "The remaining notes are on the crystal's structure and ground state.", "The magnetic order is undecided, since the lowest states are too close to rank with confidence."]}, "run_times": {"this_property": ["Our DFT code, r²SCAN single point with density of states (26 atoms, 100 k-points, 8×8×8 k-mesh for the density of states, spin-polarised): 7.1 min on 16 vCPUs (Intel Xeon)."]}}